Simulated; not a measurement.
{"formula": "HfO2", "space_group": "P2_1/c", "property": "point defect", "of": {"defect": "interstitial Ti"}, "method": {"name": "DD-RSH-CAM supercell at one k-point, with the atoms relaxed from where r²SCAN left them after a search in PBEsol, and corrected for its size, with r²SCAN's changes of energy in a larger supercell of 144 atoms", "program": "VASP 6.6.1, with our DFT code for the band gap and the permittivities, and pydefect 0.10.1 for the correction", "known_error": "Only four levels of V to Ni in semiconductors were checked, which were 0.5 eV from measured ones on average and up to 1.2; those tests had no larger supercell and no relaxation in the hybrid. This method failed a later check on impurities of many sorts, though it would have passed without the cases in Ge. It missed 6 of 24 measured levels, and we allowed at most a fifth. With each missed one put at a band edge, it was off by 19% of the gap on average, and a guess of mid-gap by 28%. That leaves out 82 more, which it hadn't settled or hadn't been run for. Of the 17 in hosts other than Ge it missed 3, and was off by 14%, against that guess's 25%."}, "notes": ["Charges from +4 to −2 were calculated, in a supercell of 72 atoms whose images lie 9.5 Å apart. There, at one mean-value k-point, away from Γ, VASP relaxed 38 defect structures with PBEsol, and then, with r²SCAN, the best at each charge that the defect held. A relaxation stops, often at its first step in the second functional, once it is predicted to gain under 4 meV more in the first or 8 meV in the second, and that gain is counted. One that runs out of steps may have up to 50 meV left. The size correction (after Kumagai and Oba) uses a static permittivity of 15 to 20 by axis.", "Where Ti has a partly filled d or f shell, its levels are less sure, since its starting structures and spins come from semilocal functionals, and a hybrid too can misplace such a shell.", "Each charge's spin was chosen at a k-point that splits degenerate levels, and in PBEsol unless another came close there, so a higher one may be the true one. Only its likeliest places were calculated, so a lower one may have been missed. Only the nearest neighbours are listed, so longer bonds may be left out.", "The remaining notes are on the crystal's structure and ground state.", "The gap in r²SCAN is typically 20 to 30% too narrow, by our tests."], "caution": "Some of these results are doubtful; see the notes after them.", "values": {"host_band_gap_eV": 6.87, "stable_charges": null, "transition_levels": [{"charges": "+4/+3", "above_valence_band_eV": 2.76, "below_conduction_band_eV": 4.11}, {"charges": "+3/+2", "above_valence_band_eV": 3.96, "below_conduction_band_eV": 2.91}, {"charges": "+2/+1", "above_valence_band_eV": 4.88, "below_conduction_band_eV": 1.99}, {"charges": "+1/-1", "above_valence_band_eV": null, "below_conduction_band_eV": null}, {"charges": "-1/-2", "above_valence_band_eV": 6.23, "below_conduction_band_eV": 0.64}], "capture_of_a_carrier": {"charge_before": 2, "captures": "hole", "zero_phonon_line_eV": 3.96, "relaxation_energy_eV": 1.02, "mean_phonon_energy_meV": 63, "huang_rhys_factor": 16.2, "classical_barrier_to_nonradiative_capture_eV": 2.13, "emission_peak_if_radiative_eV": 2.94, "emission_width_at_300_K_eV": 0.65}}, "structure": {"cell": {"a": 5.115, "b": 5.181, "c": 5.296, "beta": 99.48}, "sites": [["Hf", "4e", 0.2238, 0.0419, 0.2918], ["O", "4e", 0.0519, 0.7424, 0.5216], ["O", "4e", 0.4302, 0.1667, 0.6556]], "relaxed_in": "r²SCAN", "starting_structure": "a measured one from the Crystallography Open Database"}, "ground_state": {"method": "r²SCAN", "program": "our DFT code", "energy_above_hull_meV_per_atom": 0, "magnetic_order": "none"}, "notes_on_the_results": {"notes": ["VASP then relaxed the perfect cell and seven of the defect's structures in DD-RSH-CAM, on the same lattice. The perfect cell's atoms moved by up to 0.05 Å, which gained 0.12 eV, and the defect's structures were given the same moves beforehand. The valence-band top is the perfect cell's highest level, moved by r²SCAN's step from its k-point to the true top. The gap of 6.87 eV is DD-RSH-CAM's by our DFT code on r²SCAN's structure, plus the 0.10 eV by which relaxing widened it at the cell's k-point. These values leave out spin–orbit coupling, which hardly changes the ground state's gap. DD-RSH-CAM's share of exact exchange falls from 100% at short range to 22% at long range, which is the inverse of the crystal's electronic permittivity, and is half way between at 0.3 Å. Where a band edge is made of d levels whose shell isn't full, DD-RSH-CAM's gap can be far too wide: by 1 to 3 eV in the monoxides from MnO to NiO (Liu et al., 2020, J. Phys.: Condens. Matter 32, 015502). In our tests it is 0.7 eV too wide in TiO₂, whose shell is empty, and in LiCoO₂, whose cobalt has no moment, it is 6.5 eV where HSE06 gives 4.2.", "At a charge of 0 it was run only without spin, between two states that have spin. So a lower state there may have been missed, and the level that skips it isn't settled.", "With r²SCAN, VASP also relaxed the states that are stable or nearly so in a larger supercell, of 144 atoms whose images lie 12.4 Å apart, and corrected them likewise. That changed their energies by −0.07 eV at +4, −0.02 eV at +3, +0.01 eV at +2, −0.02 eV at +1, −0.06 eV at 0, −0.02 eV at −1 and +0.03 eV at −2. DD-RSH-CAM wasn't run in that cell, and its energies at those charges are given the same changes.", "As the Fermi level rises through the gap, the defect's charge seems to go from +4 to +3, then +2, then +1, then −1, then −2. (+4/+3) lies 2.76 eV above the valence-band top and 4.11 eV below the conduction-band bottom. (+3/+2) lies 3.96 eV above the valence-band top and 2.91 eV below the conduction-band bottom. (+2/+1) lies 4.88 eV above the valence-band top and 1.99 eV below the conduction-band bottom. (+1/−1) isn't settled, and came out 5.78 eV above the valence-band top and 1.09 eV below the conduction-band bottom. It takes more than one electron at once, but there the charge 0 lies 0.01 eV higher, so near that a negative U isn't shown. (−1/−2) lies 6.23 eV above the valence-band top and 0.64 eV below the conduction-band bottom.", "Counting from the valence-band top, the study from r²SCAN's energies, in HSE06's gap of 5.7 eV, has (+4/+3) at 2.27 eV; (+3/+2) at 3.11 eV; (+2/+1) at 3.96 eV; (+1/0) at 4.69 eV; (0/−1) at 4.95 eV; (−1/−2) at 5.32 eV. That puts (+4/+3) 3.41 eV, (+3/+2) 2.58 eV, (+2/+1) 1.73 eV, (+1/0) 1.00 eV, (0/−1) 0.74 eV and (−1/−2) 0.37 eV below HSE06's conduction-band bottom.", "At a charge of +4, it has 5 O at 1.81 to 1.95 Å. At a charge of +3, with one unpaired electron and 83% of the atoms' spin on one Ti, it has 5 O at 1.91 to 2.18 Å. At a charge of +2, it has 4 O at 1.94 to 2.01 Å. At a charge of +1, with one unpaired electron and 83% of the atoms' spin on one Ti, it has 4 O at 2.03 Å. At a charge of −1, with one unpaired electron and 79% of the atoms' spin on one Ti and one Hf, it has 5 O at 2.05 to 2.22 Å and 1 Hf at 2.49 Å.", "The defect's own relaxation in DD-RSH-CAM gained 0.12 eV at +4, 0.07 eV at +3, 0.05 eV at +2, 0.05 eV at +1, 0.06 eV at 0, 0.08 eV at −1 and 0.07 eV at −2.", "At a charge of +2 the defect can capture a hole from the valence-band top, which frees 3.96 eV. The atoms then move, by 2.7 amu^½ Å in mass-weighted distance, and give 1.02 eV to phonons, so the emission peaks at 2.94 eV. Of that relaxation, 0.35 eV is the correction for the cell's size, mostly for the ions' polarisation beyond it. The motion and its forces are only those within the cell. By the forces that set off that motion, the phonons' mean energy is 63 meV, and so the Huang–Rhys factor is 16. That makes the band 0.59 eV wide at half its height in the cold, and 0.65 eV at 300 K. The two states' parabolas cross 2.1 eV up, which is the classical barrier to capture without light. Any error in DD-RSH-CAM's gap passes into these energies. Stiff modes rule the phonons' mean energy, so the Huang–Rhys factor is a lower bound. This isn't the light of a transition within Ti's own d or f shells, which wasn't calculated. This hybrid's light wasn't checked against measurement.", "In r²SCAN another spin lay about as low at a charge of +2 and 0. The hybrid may not have been run with that spin, so such a charge may be more stable than it seems here.", "The functionals r²SCAN and HSE06 agree that this defect can turn positive (a donor level) or negative (an acceptor level), and that it is stable at a charge of +4, +3, +2, +1, 0, −1 and −2. A level counts here however deep it is, and needn't dope the crystal. The defect has no settled list of charges in DD-RSH-CAM. Of the levels that can be compared, (+4/+3) differs most: r²SCAN, HSE06 and DD-RSH-CAM put it 40%, 36% and 40% of the way up their gaps, and differ by 4% of the gap. Levels that aren't settled in DD-RSH-CAM are left out of this comparison, and the functionals may differ more on those. These results aren't independent: each hybrid starts from r²SCAN's structures and spins and tries no other charge, and r²SCAN takes HSE06's band edges.", "Across a series of dopants between the atoms in this crystal, r²SCAN, HSE06 and DD-RSH-CAM agree on the trend of the levels that all three give as values. Among 7 dopants, 33 pairs of those levels have the same charges and lie at least 5% of the gap apart in some functional, and all three put 33 of these pairs in the same order. That leaves out any level that one of them doesn't settle, on which they may agree less. On whether a dopant can turn positive, negative, both or neither anywhere in the gap, they agree for 6 of the 6 whose stable charges all three give."]}, "run_times": {"this_property": ["Our DFT code, r²SCAN DFPT permittivity and Born charges with their ground state (12 atoms, 72 k-points, further k-points of its own for the field's response): 16 s on 4 vCPUs (AMD EPYC 9R45).", "Our DFT code, RPA@r²SCAN dielectric matrix at one q-point with its ground state (12 atoms, 4 k-points, 1,243 empty bands, 150 eV screening cutoff): 13 s on 16 vCPUs (AMD EPYC).", "Our DFT code, DD-RSH-CAM single point (12 atoms, 40 k-points): 39 s on 16 vCPUs (AMD EPYC).", "Our DFT code, DD-RSH-CAM's screened stand-in single point with band energies (12 atoms, 40 k-points, bands at 5 k-points): 72 s on 16 vCPUs (AMD EPYC).", "Our DFT code, r²SCAN single point (12 atoms, 72 k-points): 15 s on 4 vCPUs (Intel Xeon).", "Our DFT code, HSE06 single point with band energies (12 atoms, 40 k-points, bands at 5 k-points): 63 s on 16 vCPUs (Intel Xeon).", "Our DFT code, r²SCAN single point with band energies (12 atoms, 126 k-points, bands at 4 k-points): 15 s on 4 vCPUs (Intel Xeon).", "Our DFT code, r²SCAN DFPT Γ-point phonons, permittivity and Born charges with their ground state (12 atoms, 72 k-points, further k-points of its own for the field's response): 29 s on 16 vCPUs (Intel Xeon).", "pydefect, finite-size charge corrections, 51 runs: 2 to 3 s each on 4 vCPUs, summing to 1.9 min.", "Its runs, timed or not, include those on the perfect crystal, and the semilocal search for the defect's structures."]}}